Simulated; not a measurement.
{"formula": "AlAs", "space_group": "P6_3mc", "property": "point defect", "of": {"defect": "V on Al's site"}, "method": {"name": "HSE06 supercell at one k-point, with the atoms held where r²SCAN left them after a search in PBEsol, and corrected for its size", "program": "VASP 6.6.1, with our DFT code for the band gap and the permittivities, and pydefect 0.10.1 for the correction", "known_error": "Twelve levels of V to Ni in five semiconductors, none an oxide or halide, lay 0.2 eV too near the valence band on average and up to 0.75."}, "notes": ["Charges from +2 to −4 were calculated, in a supercell of 48 atoms whose images lie 10.4 Å apart. There, at one mean-value k-point, away from Γ, VASP relaxed 41 defect structures with PBEsol, and then, with r²SCAN, the best at each charge that the defect held. A relaxation stops, often at its first step in the second functional, once it is predicted to gain under 4 meV more in the first or 8 meV in the second, and that gain is counted. One that runs out of steps may have up to 50 meV left. The size correction (after Kumagai and Oba) uses a static permittivity of 10.0 to 10.7 by axis.", "VASP then ran HSE06 on five of the defect's structures and on the perfect cell, with the atoms held. Those are the states that were stable in r²SCAN or might become so, with any other spin that lay lowest in PBEsol but that neither of the two could hold, and the hybrid hasn't tested any other charge. The valence-band top is the perfect cell's highest level, moved by r²SCAN's step from its k-point to the true top, and the gap of 2.4 eV is HSE06's by our DFT code.", "Where V has a partly filled d or f shell, its levels are less sure, since its structures and spins come from semilocal functionals, and a hybrid too can misplace such a shell.", "Only the nearest neighbours are listed, so longer bonds may be left out.", "The remaining notes are on the crystal's structure and ground state.", "The gap in r²SCAN is typically 20 to 30% too narrow, by our tests."], "values": {"host_band_gap_eV": 2.39, "stable_charges": [0, -1], "transition_levels": [{"charges": "0/-1", "above_valence_band_eV": 1.54, "below_conduction_band_eV": 0.86}]}, "structure": {"cell": {"a": 4.007, "c": 6.586}, "sites": [["Al", "2b", "1/3", "2/3", 0], ["As", "2b", "1/3", "2/3", 0.3744]], "relaxed_in": "r²SCAN", "starting_structure": "a calculated one from the Alexandria database"}, "ground_state": {"method": "r²SCAN", "program": "our DFT code", "energy_above_hull_meV_per_atom": 6, "magnetic_order": "none"}, "notes_on_the_results": {"notes": ["As the Fermi level rises through the gap, the defect's charge goes from 0 to −1. (0/−1) lies 1.54 eV above the valence-band top and 0.86 eV below the conduction-band bottom. No positive state was found to be stable in the gap (though the crossing (+1/0) lies only 0.24 eV inside the valence band).", "Counting from the valence-band top, the study from r²SCAN's energies, in the same gap, has (+1/0) at 0.06 eV; (0/−1) at 1.71 eV.", "At a charge of 0, with two unpaired electrons and 90% of the atoms' spin on one V, it has 4 As at 2.48 Å, where Al had 4 As at 2.46 Å. At a charge of −1, with three unpaired electrons and 93% of the atoms' spin on one V, it has 4 As at 2.51 to 2.54 Å, where Al had 4 As at 2.46 Å.", "The remaining notes are on the crystal's structure and ground state.", "The crystal lies 6 meV per atom above another structure of this formula, a measured one (COD 1540257) in space group F-43m."]}, "run_times": {"this_property": ["Our DFT code, r²SCAN single point (4 atoms, 144 k-points): 5 s on 4 vCPUs (Intel Xeon).", "Our DFT code, HSE06 single point with band energies (4 atoms, 144 k-points, bands at 1 k-point): 11 s on 16 vCPUs (Intel Xeon).", "Our DFT code, r²SCAN single point with band energies (4 atoms, 245 k-points, bands at 4 k-points): 6 s on 4 vCPUs (Intel Xeon).", "Our DFT code, r²SCAN DFPT Γ-point phonons, permittivity and Born charges with their ground state (4 atoms, 196 k-points, 600-point k-mesh for the density and further k-points of its own for the field's response): 38 s on 4 vCPUs (AMD EPYC).", "pydefect, finite-size charge corrections, 44 runs: 2 to 4 s each on 4 vCPUs, summing to 2.0 min.", "Its runs, timed or not, include those on the perfect crystal, and the semilocal search for the defect's structures."]}}